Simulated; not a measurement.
{"series": "Sn in place of Ga at the dislocations of GaP", "what_changes": "the dislocation", "about": "These values are gathered from the members' own records, and the series may have further members that aren't given here. A pair of members is compared in the methods that have both. The methods disagree on it if two put it in opposite orders, each by more than any stated margin, and it's otherwise too close to tell if one is within that margin. Signs are counted likewise. A percentage is null where the mean size is within the margin. Agreement between methods doesn't show that they're right.", "quantities": [{"quantity": "the binding energy at the best place found, with the Fermi level at mid-gap unless a note says otherwise, in eV (positive for attraction)", "methods_and_checks": ["Plane-wave PAW DFT, on periodic arrays of dislocations 1 to 4 nm apart. r²SCAN relaxed the structures, and the other methods are single points. This kind of calculation missed its small check against measurements. In Si, r²SCAN binds neutral O 44% and neutral B 90% more strongly than measured, and neutral Au 53% more weakly, though measurements average over sites. A weaker check of sites, mostly against images of nitride alloys, passed with 9 of 10: in eight cases in GaN, AlN and diamond (four from one experiment) r²SCAN puts the solute on the observed side of the core, as its size alone would, and in GaN it picks the dislocation that gathers more Al, but not the one that gathers more Mg. Binding energies in other hosts, and the charge levels, are unchecked."], "members": [{"member": "90° Shockley partial (Ga core; double period)", "note": "Its charge is +1 at the core and +1 in the perfect crystal. Its record lists doubts.", "r²SCAN": 0.94, "HSE06": 0.96, "dielectric-dependent r²SCAN hybrid": 0.97}, {"member": "90° Shockley partial (P core; double period)", "note": "Its charge is −3 at the core and +1 in the perfect crystal. In r²SCAN the clean cell would itself take up charge at that Fermi level, so the neutral line isn't the true reference there. Its record lists other doubts."}, {"member": "30° Shockley partial (Ga core)", "note": "Its charge is +1 at the core and +1 in the perfect crystal. Its record lists doubts.", "r²SCAN": 0.69, "HSE06": 0.73, "dielectric-dependent r²SCAN hybrid": 0.72}, {"member": "30° Shockley partial (P core)", "note": "Its charge is −1 at the core and +1 in the perfect crystal. Its record lists doubts."}, {"member": "perfect 60° dislocation (Ga core)", "note": "Its charge is −1 at the core and +1 in the perfect crystal. Its record lists doubts.", "r²SCAN": 0.91, "HSE06": 0.72}, {"member": "perfect 60° dislocation (P core)", "note": "Its charge is +1 at the core and +1 in the perfect crystal. Its record lists doubts.", "r²SCAN": 0.36, "HSE06": 0.32, "dielectric-dependent r²SCAN hybrid": 0.35}, {"member": "Lomer edge dislocation (Ga core)", "note": "Its charge is +1 at the core and +1 in the perfect crystal. Its record lists doubts.", "r²SCAN": 0.93, "HSE06": 0.96, "dielectric-dependent r²SCAN hybrid": 0.96}, {"member": "Lomer edge dislocation (P core)", "note": "Its charge is 0 at the core and +1 in the perfect crystal. Its record lists doubts."}, {"member": "perfect screw dislocation (glide set)", "note": "Its charge is +1 at the core and +1 in the perfect crystal.", "r²SCAN": 0.57, "HSE06": 0.57, "dielectric-dependent r²SCAN hybrid": 0.58}]}]}